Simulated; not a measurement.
{"formula": "PaNp2O6", "space_group": "Immm", "property": "relaxed structure and formation energy", "method": {"name": "r²SCAN", "program": "dft", "known_error": "On compounds of Pa to Cm in our tests, with or without rVV10, it missed over 50 measured formation enthalpies by 0.07 to 0.08 eV per atom and 147 volumes by 2.2% on average."}, "notes": ["A learned potential took the relaxation's first steps, and DFT finished it. No distortion of lower symmetry was looked for, except any that an order of spins or orbitals brings, so the crystal may be unstable against one.", "The values with spin–orbit coupling rest on a further run, with no atom moved and the spins started along c. All the others leave it out. With Pa to Cm we haven't tested the coupling's effect on the formation energy against measurement, and it can differ much between functionals and between programs.", "The hull is built from a list of measured and predicted phases of these elements, in the same method. Most of those were relaxed by a learned potential and then loosely by DFT, which in a few left the potential's cell as it was.", "In our tests the cohesive energies of Th to Cm missed by up to 1 eV per atom.", "A label such as O1 counts that element's sites, in the structure's order.", "The formation energy is relative to tetragonal Pa, α-Np and O₂ molecules.", "Our list of phases has no other structure of this formula, so none was compared.", "Few compounds of Pa have been made, so a missing competing phase is likelier than usual.", "A partly filled 5f shell has several states in r²SCAN, and a calculation can end in one that is up to 0.1 eV per atom above the lowest, with another gap and another ranking of the magnetic orders.", "The moments on neptunium are the spins alone, without the orbital moment, which opposes the spin and is usually as large or larger. The real moments on neptunium, and their order, may be quite different, or they may vanish.", "Protactinium and neptunium have no stable isotopes, so this crystal is radioactive.", "r²SCAN can give a metal moments that are too large, or that the real one lacks, and can choose the wrong order."], "caution": "Some of these results are doubtful; see the notes after them.", "values": {"formation_energy_eV_per_atom": -3.815, "energy_above_hull_meV_per_atom": 3, "cohesive_energy_eV_per_atom": 7.39, "band_gap_eV": 0.0, "states_at_fermi_level_per_eV_per_atom": 0.37, "unenhanced_sommerfeld_coefficient_mJ_per_K2_per_mol_of_atoms": 0.87, "density_g_per_cm3": 10.93, "volume_Å3_per_atom": 13.52, "magnetic_order": "antiferromagnetic", "kind_of_order_is_decided_in_this_method": false, "net_moment_μB_per_formula_unit": 0.0, "formation_energy_with_spin_orbit_eV_per_atom": -3.801, "band_gap_with_spin_orbit_eV": 0.0, "states_at_fermi_level_with_spin_orbit_per_eV_per_atom": 0.4, "dimensions_of_bonding": 3, "is_polar": false, "nearest_neighbours_Å": {"Pa–O": 2.28, "Np–O": 2.38}, "neighbours": {"Pa": "8 O (4 at 2.28 and 4 at 2.34 Å) [PaO₈ cube]", "Np": "8 O (2 at 2.38, 4 at 2.39 and 2 at 2.40 Å) [NpO₈ cube]", "O1": "2 Pa at 2.34 Å and 2 Np at 2.40 Å", "O2": "1 Pa at 2.28 Å and 3 Np (1 at 2.38 and 2 at 2.39 Å)"}, "shortest_distances_of_other_pairs_Å": {"Pa–Np": 3.82, "Np–Np": 3.85, "Pa–Pa": 3.88}, "lowest_mixture_of_other_formulas": [{"formula": "PaNp3O8", "space_group": "Cmmm", "share_of_atoms": 0.667, "formation_energy_eV_per_atom": -3.8, "structure_is_by_analogy": true}, {"formula": "PaNpO4", "space_group": "I4_1/amd", "share_of_atoms": 0.333, "formation_energy_eV_per_atom": -3.855, "structure_is_by_analogy": true}], "energy_above_that_mixture_meV_per_atom": 3}, "structure": {"cell": {"a": 3.88, "b": 5.46, "c": 11.491}, "sites": [["Pa", "2a", 0, 0, 0], ["Np", "4i", 0, 0, 0.3325], ["O", "4h", 0, 0.2614, 0.5], ["O", "8l", 0, 0.2438, 0.1611]], "relaxed_in": "r²SCAN", "before_relaxation": {"source": "a calculated one from the Alexandria database", "space_group": "Immm", "cell": {"a": 3.838, "b": 5.436, "c": 11.53}, "sites": [["Pa", "2a", 0, 0, 0], ["Np", "4i", 0, 0, 0.3316], ["O", "4h", 0, 0.2576, 0.5], ["O", "8l", 0, 0.2466, 0.1633]]}}, "notes_on_the_results": {"notes": ["The states at the Fermi level are averaged over about 0.1 eV. Its bands overlap so little that this average may be what gives it most of them, so they and the Sommerfeld coefficient are only rough.", "Through its 8 O, Pa shares edges with 2 Pa and 10 Np. Through its 8 O, Np shares edges with 5 Pa and 7 Np.", "The magnetic order is undecided, since the lowest states are too close to rank with confidence.", "In its magnetic order, a distortion strains the crystal by up to 0.6%, which is averaged out in the structure that is given. Before that averaging, Np has 8 O at 2.36 to 2.42 Å.", "Any gap is under 0.05 eV, as the valence and conduction bands touch or nearly do. r²SCAN puts the filled 5f levels of protactinium and neptunium too high and the empty ones too low, which can close a gap. Such salts are usually insulators, so the real crystal may well have a gap."]}, "run_times": {"relaxation_and_ground_state": ["The learned potential PET-OMat, first guess at the structure, which DFT may not use (9 atoms): 7 s on 4 vCPUs (Intel Xeon).", "r²SCAN single point, 7 runs (spin-polarised): from 33 s (9 atoms, 144 k-points, light settings) to 85 s (18 atoms, 72 k-points, light settings) on 4 vCPUs (Intel Xeon), summing to 6.2 min.", "r²SCAN single point, 9 runs (spin-polarised): from 22 s (18 atoms, 72 k-points, light settings) to 2.7 min (18 atoms, 480 k-points) on 16 vCPUs, summing to 9.3 min.", "r²SCAN relaxation, 2 runs (spin-polarised): 1.8 min (9 atoms, 320 k-points, 8 steps) and 4.6 min (18 atoms, 180 k-points, 7 steps) on 16 vCPUs (Intel Xeon).", "r²SCAN single point with band energies (18 atoms, 480 k-points, bands at 282 k-points, spin-polarised): 5.4 min on 16 vCPUs (Intel Xeon).", "r²SCAN single point with density of states (18 atoms, 108 k-points, 864-point k-mesh for the density of states, spin-polarised): 2.2 min on 16 vCPUs (Intel Xeon).", "r²SCAN+SOC single point with density of states (18 atoms, 108 k-points, 864-point k-mesh for the density of states): 8.3 min on 16 vCPUs (AMD EPYC).", "Together these used 8.8 vCPU-hours."]}}